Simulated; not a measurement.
{"title": "Diffusion of Al through Ni₃Si, by Ni vacancies", "series": ["Al in silicides, on a metal's site", "Guests in Ni₃Si, on the Ni site"], "method": "Plane-wave PAW DFT in our DFT code, in a neutral periodic cell of the ideal crystal, of fixed size, at 0 K, with no zero-point energy or spin–orbit coupling. The learned potential PET-MAD-S 1.6 proposed starting structures, and gives none of the values. r²SCAN relaxed them with quicker settings: a 2×2×2 k-mesh, a smearing of 0.2 eV, coarser grids, larger cores for a host's late metals, and plane waves that fade out around 390 eV. r²SCAN's energies are single points at those structures, on a 7×7×7 mesh (interpolated from a coarser one) with that cutoff at 510 eV and a search for lower electronic and magnetic states, and are extrapolated from a smearing of 0.1 eV to none. PBEsol, RPBE and optB86b-vdW gave single points on the coarse mesh, with spin only where r²SCAN has moments and with those structures stretched to each one's own lattice, and take r²SCAN's correction for the mesh.", "search": "The potential found 10 forms and tried 48 paths between them. r²SCAN then made 11 relaxations, screened the saddles that could matter by single points, and made 5 climbing-image elastic bands, from bent starts. No saddle's vibrations were calculated. The search allows one vacancy, within 4.5 Å of the guest, and at most one host atom on a wrong site, so it leaves out clusters of vacancies. This is diffusion through the perfect lattice, while in a real film grain boundaries are often much faster.", "definitions": "The migration barrier is the highest saddle of the lowest path found on which the guest can travel without end, over the defect's lowest form. The pair has to travel as a whole, so the vacancy must also get round the guest, or leave it and come back. A binding energy is positive where the two attract. The activation energies are the highest saddle over the lone guest on its site, with and without the cost of making the vacancy, and hold at low temperature while few guests are paired. But where a vacancy costs less than the binding energy, most guests on these sites are paired in equilibrium, so the one with equilibrium vacancies counts from the pair, and equals the migration barrier. Clusters aren't allowed for. A guest that prefers another sort of site has to pay that difference too. A removed host atom goes to a reservoir at either of two limits. Each is where the host meets that pure element (face-centred cubic Ni; diamond-cubic Si) or, if that comes first, where the other element's vacancies cost nothing. Each method has its own limits, which are named as in r²SCAN. These are outer bounds, which ignore antisites, the host's other compounds and any that the guest would form. A relaxation volume is by how much the defect would swell a free crystal, and directions are on the conventional cell's three axes.", "known_errors": "Against measurements, the main method's activation energies with equilibrium vacancies, taken at a pure element's chemical potential or midway between the two and not at these records' narrower limits, were 51% off on average (2.25 eV, and at worst 101% too high, for Mo in MoSi₂) for 10 cases in TiC, ZrC, NbC, NiAl, MoSi₂, TiSi₂, CoSi₂ and TiN, and 9 were too high. That misses our mark for the values. The other functionals erred alike. The cell's size and the search's limits explain a part. The rest, which wasn't tested, is probably that real samples are off stoichiometry, and diffuse by clusters of defects or along boundaries. So diffusion in a real film may be many decades faster. The barrier wasn't checked apart from the other terms. In tests, a final mesh 1.6 times as dense moved 9 barriers by 0.01 eV on average (0.4% of their size, and 0.03 eV at most), and 21 vacancies' formation energies by 0.03 eV on average (1.4% of their size, and 0.13 eV at most). Cells of twice the size moved 14 barriers by 0.09 eV on average (3.0% of their size, and 0.39 eV at most), and 12 vacancies' formation energies by 0.07 eV on average (2.3% of their size, and 0.29 eV at most). VASP in our DFT code's place moved 7 barriers by 0.01 eV on average (0.3% of their size, and 0.02 eV at most), and 4 vacancies' formation energies by 0.01 eV on average (0.3% of their size, and 0.02 eV at most). The search can miss a lower path or form. Of 53 routes that a test searched again, twice as hard and with other potentials, 4 ended with a saddle or a resting form over 0.1 eV lower, and 2 with one that much higher, by up to 23% of the barrier. Binding energies are less sure in proportion. The denser mesh moved 7 of them by 0.03 eV on average (9% of their size, and 0.06 eV at most), and the larger cells moved 10 by 0.04 eV (10%, and 0.14 eV at most).", "doubts": ["Some of these results are doubtful; see the notes after them."], "host": {"name": "Ni₃Si", "structure": "Cu₃Au type", "space_group": "Pm-3m (221)", "r²SCAN lattice constants, Å": [3.464, 3.464, 3.464], "r²SCAN bulk modulus, GPa": 240, "supercell": "108 sites, at least 10.39 Å from their images", "formation energy, eV per atom": {"r²SCAN": -0.43, "PBEsol": -0.53, "RPBE": -0.43, "optB86b-vdW": -0.45}, "r²SCAN mean Bader charges, e": {"Ni": -0.16, "Si": 0.47}, "r²SCAN chemical potentials, in eV from the pure elements'": {"Ni-rich": {"Ni": 0.0, "Si": -1.74}, "Si-rich": {"Ni": -0.58, "Si": 0.0}}}, "values": {"migration barrier, eV": {"r²SCAN": 1.12, "PBEsol": 1.08, "RPBE": 0.88, "optB86b-vdW": 0.96}, "vacancy's formation energy, eV": {"against pure Ni": {"r²SCAN": 1.57, "PBEsol": 1.7, "RPBE": 1.43, "optB86b-vdW": 1.56}, "Ni-rich": {"r²SCAN": 1.57, "PBEsol": 1.7, "RPBE": 1.43, "optB86b-vdW": 1.56}, "Si-rich": {"r²SCAN": 0.99, "PBEsol": 1.0, "RPBE": 0.86, "optB86b-vdW": 0.96}}, "activation energy with equilibrium vacancies, eV": {"Ni-rich": {"r²SCAN": 2.58, "PBEsol": 2.68, "RPBE": 2.21, "optB86b-vdW": 2.42}, "Si-rich": {"r²SCAN": 2.0, "PBEsol": 1.97, "RPBE": 1.65, "optB86b-vdW": 1.81}}, "binding energy of the lowest pair, eV": {"r²SCAN": 0.1, "PBEsol": 0.11, "RPBE": 0.09, "optB86b-vdW": 0.1}, "activation energy at a fixed concentration of vacancies, eV": {"r²SCAN": 1.02, "PBEsol": 0.98, "RPBE": 0.78, "optB86b-vdW": 0.86}, "r²SCAN binding energy of a pair 4.24 Å apart, partly with the quicker settings, eV": -0.01, "the path's highest hop that moves the guest": {"in which": "the guest moves 2.27 Å", "its top over the lowest pair, eV": {"r²SCAN": 0.86, "PBEsol": 0.75, "RPBE": 0.7, "optB86b-vdW": 0.71}}, "directions": "That barrier is for travel in all three dimensions.", "agreement": "r²SCAN, PBEsol, RPBE and optB86b-vdW put the migration barrier from 0.88 to 1.12 eV, a spread of 21% of r²SCAN's value."}, "rates": {"about": "Each is log₁₀ of a rate in s⁻¹, as ν exp(−E/kT) with that functional's energy. ν is 4.1 THz, the frequency in a sine-shaped well of the limiting hop's r²SCAN height, length and mass. That leaves out the entropy and the number of equivalent hops, which can add two or more decades, and an error of 0.1 eV is 0.75 decades at 400 °C.", "one pair's passages over the highest saddle": {"100 °C": {"r²SCAN": -2.5, "PBEsol": -2.0, "RPBE": 0.8, "optB86b-vdW": -0.3}, "400 °C": {"r²SCAN": 4.3, "PBEsol": 4.5, "RPBE": 6.1, "optB86b-vdW": 5.4}, "800 °C": {"r²SCAN": 7.4, "PBEsol": 7.5, "RPBE": 8.5, "optB86b-vdW": 8.1}}}, "the lowest form, in r²SCAN": {"form": "The guest is on a site of Ni, 0.09 Å from its centre. Empty site: Ni (2.4 Å from the guest).", "guest's nearest atoms' distances, Å": {"Ni": [2.37, 2.37, 2.4, 2.41, 2.45, 2.45, 2.48], "Si": [2.56, 2.56, 2.62, 2.62]}, "guest's Bader charge, e": 2.15, "guest's Bader volume, Å³": 4.6, "guest's moment, μB": 0.0, "relaxation volume, Å³": 0.3, "atoms around the guest (x y z from it, Å)": "Ni 1.73 0.01 1.62; Ni -1.73 0.01 1.62; Ni 0.00 -1.66 -1.73; Ni 0.00 1.78 1.63; Ni 1.74 0.07 -1.73; Ni -1.74 0.07 -1.73; Ni 0.00 1.80 -1.71; Si -1.86 -1.77 -0.07; Si 1.86 -1.77 -0.07; Si -1.82 1.89 -0.05; Si 1.82 1.89 -0.05; Ni 0.00 0.01 3.35; Ni 0.00 -3.35 -0.02; Ni 0.00 0.08 -3.48; Ni -3.49 0.07 -0.05; Ni 3.49 0.07 -0.05"}, "the highest saddle, in r²SCAN": {"on a hop in which": "an atom of Ni moves 2.36 Å", "that atom's nearest atoms' distances, Å": {"Si": [2.22, 2.23], "Al": [2.31], "Ni": [2.35, 2.57, 2.57, 2.72, 2.72]}, "guest's nearest atoms' distances, Å": {"Ni": [2.31, 2.37, 2.37, 2.38, 2.38, 2.42, 2.42], "Si": [2.59, 2.61, 2.61, 2.63]}, "guest's Bader charge, e": 2.14, "guest's Bader volume, Å³": 4.4, "guest's moment, μB": 0.0, "relaxation volume, Å³": 2.3, "atoms around the guest (x y z from it, Å)": "Ni 0.97 -0.97 1.85; Ni -0.02 -1.75 -1.61; Ni 1.75 0.02 -1.61; Ni -1.78 0.02 -1.58; Ni -0.02 1.78 -1.58; Ni 0.12 1.61 1.80; Ni -1.61 -0.12 1.80; Si -1.83 1.83 0.15; Si 1.82 1.87 0.11; Si -1.87 -1.82 0.11; Si 1.86 -1.86 0.02; Ni -0.02 0.02 -3.28; Ni 3.35 0.01 0.20; Ni -0.01 -3.35 0.20; Ni -0.01 3.47 0.16; Ni -3.47 0.01 0.16"}, "path": {"about": "Energies here are r²SCAN's with the quicker settings, over form A, which is the lowest with the final ones. These hops can be repeated without end, and each round advances the guest by 2.0 Å along [1 -1 1] on average.", "forms": {"A": {"energy, eV": 0.0, "form": "The guest is on a site of Ni, 0.09 Å from its centre. Empty site: Ni (2.4 Å from the guest)."}, "B": {"energy, eV": 0.08, "form": "The guest is on a site of Ni, 0.01 Å from its centre. Empty site: Ni (3.5 Å from the guest)."}}, "hops": [{"from": "A", "to": "B", "in which": "an atom of Ni moves 2.25 Å", "top, eV": 1.02}, {"from": "B", "to": "A", "in which": "an atom of Ni moves 2.25 Å", "top, eV": 1.02}, {"from": "A", "to": "A", "in which": "an atom of Ni moves 2.36 Å", "top, eV": 1.13}, {"from": "A", "to": "A", "in which": "the guest moves 2.27 Å", "top, eV": 0.87}]}, "notes_on_the_results": {"doubts": ["A host atom's hop limits the path, and atoms can take wrong sites well under its top. Cycles with two host atoms on wrong sites weren't tried, so the barrier is an upper bound."]}, "run_times": ["r²SCAN relaxation of the perfect supercell, in our DFT code (108 atoms): 38 s on 16 vCPUs (AMD EPYC).", "r²SCAN single points at the full cutoff, on the fine mesh with a search for lower electronic states, and on the coarse mesh, in our DFT code, 9 runs (107 to 108 atoms): 44 to 80 s each on one H100.", "single points in PBEsol, RPBE, optB86b-vdW, in our DFT code, 4 runs (107 to 108 atoms): 12 to 34 s each on one H100.", "relaxations of a reference crystal or molecule in each functional, in our DFT code, 8 runs (1 to 8 atoms): 6 to 23 s each on 8 vCPUs (AMD EPYC, Intel Xeon).", "a search for forms and paths with the learned potential PET-MAD-S 1.6, which only proposes structures (107 atoms): 815 s on 8 vCPUs (AMD EPYC).", "a stretch of the search for the lowest path, which is many r²SCAN relaxations and elastic bands, in our DFT code (107 atoms): 93 s on one H100.", "a search for single sites' forms with the learned potential PET-MAD-S 1.6, which only proposes structures, 2 runs (107 to 108 atoms): 69 to 270 s each on 4 vCPUs (Intel Xeon).", "r²SCAN relaxations of one site, in our DFT code, 2 runs (107 to 108 atoms): 68 to 102 s each on 8 vCPUs (AMD EPYC, AMD EPYC 9755)."]}